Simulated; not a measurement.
{"formula": "Ca2LaZn4Si4", "space_group": "Immm", "property": "plasma frequency and Fermi velocity", "method": {"name": "r²SCAN", "program": "The DFT code and BoltzTraP2 26.3.1", "known_error": "In our tests on 28 metals, its plasma frequencies missed the measured ones by 13% in the median and were mostly too high, most of all in the magnets Fe and FeSn, at 1.7 and 2.6 times the measured."}, "notes": ["BoltzTraP2 interpolated the bands from 2932 irreducible k-points. The sums over the Fermi surface are at 300 K, without spin–orbit coupling. The plasma frequency is Drude's, unscreened. All electrons are taken to have one mean free path λ, which isn't calculated. Correlations that make electrons heavier are left out."], "values": {"plasma_frequency_eV": 3.22, "rms_fermi_velocity_1e5_m_per_s": 4.37, "resistivity_times_mean_free_path_1e-16_ohm_m2": 24.2, "lowest_plasma_frequency_eV": 2.07, "highest_plasma_frequency_eV": 3.87, "resistivity_times_mean_free_path_along_best_axis_1e-16_ohm_m2": 16.8, "resistivity_times_mean_free_path_along_worst_axis_1e-16_ohm_m2": 53.3}, "structure": {"cell": {"a": 4.168, "b": 4.25, "c": 24.757}, "sites": [["Ca", "4i", 0, 0, 0.1474], ["La", "2b", 0, 0.5, 0.5], ["Zn", "4i", 0, 0, 0.4036], ["Zn", "4j", 0.5, 0, 0.2503], ["Si", "4i", 0, 0, 0.3076], ["Si", "4j", 0.5, 0, 0.4521]], "relaxed_in": "r²SCAN", "starting_structure": "a calculated one from the Open Quantum Materials Database"}, "ground_state": {"method": "r²SCAN", "program": "dft", "energy_above_hull_meV_per_atom": 14, "magnetic_order": "none"}, "notes_on_the_results": {"notes": ["The plasma frequency is 3.87 eV along b, 3.43 along a and 2.07 along c, with a root mean square of 3.22. On their own k-mesh, these sums have 0.41 states per eV and atom at the Fermi level.", "The resistivity times λ is 16.8 × 10⁻¹⁶ Ω m² along b, 21.8 along a and 53.3 along c, with a harmonic mean of 24.2."]}, "run_times": {"this_property": ["r²SCAN single point with band energies, 10 runs (11 atoms, 200 k-points): from 12 s (bands at 82 k-points) to 34 s (bands at 1,466 k-points) on 16 vCPUs (AMD EPYC), summing to 3.4 min.", "BoltzTraP2, band interpolation and Boltzmann transport, 5 runs (11 atoms, 4 bands): from 3 s (82 irreducible k-points) to 67 s (2,932 irreducible k-points) on 4 vCPUs (AMD EPYC), summing to 89 s.", "Together these used 61 vCPU-minutes."]}}